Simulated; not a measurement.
{"formula": "MgPd6Cu5", "space_group": "Immm", "property": "relaxed structure and formation energy", "method": {"name": "r²SCAN", "program": "dft", "known_error": "On alloys and other crystals with few anions or none in our tests, it missed measured formation enthalpies by 0.05 eV per atom and volumes by 1.5% on average. Its competing phases and elements may have used any of our builds. Put on one zero, their energies agreed within 0.13 meV per atom in nine of ten, but about one magnetic run in fifty ended in another state."}, "notes": ["A learned potential took the relaxation's first steps, and DFT finished it. No distortion of lower symmetry was looked for, except any that an order of spins or orbitals brings, so the crystal may be unstable against one.", "The hull is built from a list of measured and predicted phases of these elements, in the same method. Most of those were relaxed by a learned potential and then loosely by DFT, which in a few left the potential's cell as it was.", "In our tests the cohesive energies of 22 transition metals missed by 0.4 eV per atom on average, and a compound carries its elements' errors in proportion.", "The states at the Fermi level are averaged over about 0.1 eV.", "A label such as Pd1 counts that element's sites, in the structure's order.", "The formation energy is relative to hcp Mg, fcc Pd (ferromagnetic in r²SCAN, unlike the real metal; the moments lower that metal by about 10 meV per Pd atom) and fcc Cu."], "structure": {"cell": {"a": 4.243, "b": 6.016, "c": 12.719}, "sites": [["Mg", "2a", 0, 0, 0], ["Pd", "4h", 0, 0.2421, 0.5], ["Pd", "8l", 0, 0.254, 0.1692], ["Cu", "2d", 0.5, 0, 0.5], ["Cu", "4i", 0, 0, 0.3327], ["Cu", "4j", 0.5, 0, 0.1645]], "relaxed_in": "r²SCAN", "before_relaxation": {"source": "a calculated one from the Alexandria database", "space_group": "Immm", "cell": {"a": 4.293, "b": 6.092, "c": 12.896}, "sites": [["Mg", "2a", 0, 0, 0], ["Pd", "4h", 0, 0.2425, 0.5], ["Pd", "8l", 0, 0.2538, 0.169], ["Cu", "2d", 0.5, 0, 0.5], ["Cu", "4i", 0, 0, 0.3326], ["Cu", "4j", 0.5, 0, 0.1645]]}}, "values": {"formation_energy_eV_per_atom": -0.259, "energy_above_hull_meV_per_atom": 0, "cohesive_energy_eV_per_atom": 4.07, "band_gap_eV": 0.0, "states_at_fermi_level_per_eV_per_atom": 0.25, "unenhanced_sommerfeld_coefficient_mJ_per_K2_per_mol_of_atoms": 0.58, "density_g_per_cm3": 10.03, "volume_Å3_per_atom": 13.53, "magnetic_order": "none", "dimensions_of_bonding": 3, "is_polar": false, "nearest_neighbours_Å": {"Pd–Cu": 2.57, "Mg–Pd": 2.63}, "neighbours": {"Mg": "8 Pd (4 at 2.63 and 4 at 2.64 Å) and 6 Cu (4 at 2.98 and 2 at 3.01 Å)", "Pd1": "6 Cu (2 at 2.57, 2 at 2.58 and 2 at 2.60 Å), 2 Mg at 2.63 Å and 6 Pd (1 at 2.91, 4 at 3.02 and 1 at 3.10 Å)", "Pd2": "7 Cu at 2.58 to 2.62 Å, 1 Mg at 2.64 Å and 6 Pd at 2.95 to 3.06 Å", "Cu1": "8 Pd (4 at 2.57 and 4 at 2.61 Å), 4 Cu at 3.00 Å and 2 Mg at 3.01 Å", "Cu2": "8 Pd (4 at 2.58 and 4 at 2.59 Å) and 6 Cu (2 at 3.00 and 4 at 3.01 Å)", "Cu3": "8 Pd (2 at 2.58, 2 at 2.60 and 4 at 2.62 Å), 2 Mg at 2.98 Å and 4 Cu at 3.01 Å"}, "lowest_mixture_of_other_formulas": [{"formula": "MgPd4Cu3", "space_group": "P4/mmm", "share_of_atoms": 0.667, "formation_energy_eV_per_atom": -0.315, "structure_is_from": "Alexandria"}, {"formula": "PdCu", "space_group": "Pm-3m", "share_of_atoms": 0.333, "formation_energy_eV_per_atom": -0.124, "structure_is_from": "the Materials Project"}], "energy_above_that_mixture_meV_per_atom": -7}, "notes_on_the_results": {"notes": ["Another structure of this formula, one from OQMD in space group Cmmm, lies 1 meV per atom above the crystal, which counts as a tie, and has nearly the same volume.", "No lower state came from starting with parallel spins."]}, "run_times": {"relaxation_and_ground_state": ["The learned potential PET-MAD, first guess at the structure, which DFT may not use (12 atoms): 12 s on 4 vCPUs (AMD EPYC).", "r²SCAN single point, 5 runs (12 atoms): from 22 s (192 k-points, light settings) to 51 s (540 k-points) on 4 vCPUs (Intel Xeon), summing to 2.9 min.", "r²SCAN relaxation (12 atoms, 243 k-points, 5 steps): 13 s on 16 vCPUs (Intel Xeon).", "r²SCAN single point with band energies (12 atoms, 243 k-points, bands at 210 k-points): 25 s on 16 vCPUs (Intel Xeon).", "Together these used 22 vCPU-minutes."]}}